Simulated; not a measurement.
{"material": "amorphous Si₅₆Ge₂₄Al₂₀ oxide", "nominal_atomic_percent": {"Al": 6.9, "Ge": 8.28, "O": 65.52, "Si": 19.31}, "how_its_cells_were_made": "The learned potential PET-MAD-S 1.6 cooled 6 melts of about 100 atoms (starting temperature 3800 to 4400 K) at 84 to 97 K/ps, with its pressure corrected to DFT's, to 45% of their starting temperature, and then to 300 K in a few ps. VASP, in r²SCAN+rVV10 without spin, then relaxed each glass's atoms and volume at 0 K. Springs kept the hot anions from pairing. So fast a quench leaves more disorder than a real glass has, and the composition may really crystallise or unmix.", "cell": "Number 4 of 6. One cell's values scatter about the glass's.", "atoms_in_the_cell": {"Al": 8, "Ge": 8, "O": 68, "Si": 20}, "structure": {"method": "A learned potential's quench, last relaxed in r²SCAN+rVV10 by our DFT code.", "cubic_cell_side_angstrom": 11.494, "positions_angstrom": {"Al": [[6.76, 5.79, 2.69], [5.53, 7.22, 10.92], [8.08, 10.88, 3.45], [1.6, 5.25, 3.1], [5.61, 1.42, 4.07], [6.35, 3.99, 6.68], [7.15, 4.54, 11.12], [3.45, 10.55, 2.79]], "Ge": [[4.39, 1.91, 1.56], [4.33, 2.01, 6.73], [4.33, 4.98, 1.36], [10.16, 1.05, 6.13], [10.2, 9.48, 5.41], [7.57, 10.88, 6.56], [9.17, 2.14, 11.04], [3.08, 8.04, 9.16]], "O": [[4.98, 5.61, 3.12], [5.69, 2.1, 5.66], [4.36, 6.3, 0.27], [11.26, 8.93, 10.75], [10.62, 2.09, 4.83], [9.13, 8.42, 0.88], [0.61, 3.94, 5.97], [4.31, 3.33, 0.58], [8.78, 9.78, 10.14], [6.2, 3.39, 10.27], [3.34, 7.69, 7.48], [8.44, 9.96, 5.08], [4.15, 7.15, 5.03], [7.34, 7.71, 7.77], [7.3, 10.07, 1.93], [6.52, 5.14, 7.98], [1.17, 6.93, 3.1], [9.36, 1.67, 1.23], [1.43, 1.59, 8.94], [4.68, 2.51, 3.13], [2.03, 9.4, 9.35], [7.61, 4.84, 3.77], [8.41, 0.87, 6.28], [4.14, 4.87, 9.35], [10.91, 10.96, 5.98], [2.16, 6.63, 9.63], [4.65, 8.21, 9.8], [10.62, 1.62, 7.69], [5.14, 4.73, 5.67], [11.09, 8.84, 4.08], [6.41, 10.68, 10.89], [0.34, 0.8, 1.88], [3.58, 9.57, 5.72], [2.72, 4.84, 1.93], [1.64, 7.99, 5.41], [8.48, 6.5, 5.65], [10.74, 1.92, 10.3], [8.2, 0.96, 10.14], [9.7, 11.27, 3.09], [3.99, 0.33, 6.92], [0.56, 3.9, 3.36], [5.29, 2.95, 7.87], [4.67, 10.02, 1.66], [2.73, 5.0, 4.73], [1.85, 2.04, 0.04], [6.49, 8.29, 0.37], [2.87, 2.75, 6.24], [8.7, 3.78, 11.05], [6.04, 10.47, 5.89], [2.13, 9.5, 3.22], [10.03, 4.7, 4.71], [1.51, 10.9, 11.42], [6.43, 4.97, 1.17], [9.87, 8.44, 6.79], [9.04, 6.17, 8.28], [2.98, 0.62, 1.81], [11.42, 11.03, 9.24], [6.97, 6.2, 10.23], [4.32, 11.47, 4.2], [5.71, 0.84, 1.14], [7.03, 0.64, 3.69], [3.75, 2.29, 9.68], [10.16, 10.83, 0.56], [2.41, 5.09, 7.44], [7.41, 7.41, 2.66], [7.97, 3.85, 6.13], [1.72, 4.04, 9.81], [7.3, 10.76, 8.28]], "Si": [[1.17, 8.33, 3.87], [8.78, 7.25, 7.05], [3.16, 8.05, 5.95], [5.94, 10.71, 0.96], [7.61, 8.42, 1.46], [8.5, 4.95, 5.09], [4.33, 5.6, 4.65], [10.26, 0.42, 1.74], [7.4, 6.27, 8.63], [7.67, 10.94, 9.87], [9.83, 9.44, 11.32], [1.58, 0.7, 0.88], [0.82, 10.05, 10.18], [4.89, 3.43, 9.42], [4.49, 10.83, 5.73], [2.57, 5.19, 9.06], [2.17, 4.21, 6.13], [11.18, 3.61, 4.66], [2.17, 2.51, 10.02], [11.37, 1.15, 9.02]]}}, "density": {"method": "The volume that VASP's r²SCAN+rVV10 gave after the learned potential's quench.", "known_error": "It was 4% from the measured density (root mean square) in 45 oxide glasses and dense films.", "g_per_cm3": 2.68}, "thermal_conductivity": {"method": "Calculated by the harmonic theory of Allen and Feldman, in r²SCAN+rVV10 without spin, by our plane-wave PAW DFT code. That relaxed the cell's atoms again at its volume, to 0.003 eV/Å, and found its force constants by perturbation theory, at 500 eV and Γ. They were interpolated to 4×4×4 wavevectors, with the long-ranged forces of the Born charges. A mode's diffusivity sums its couplings to the others by the heat flux, and we gave that sum's delta function a Gaussian's standard deviation of 1.4 meV, which is four spacings of the lower half of the modes. The modes have Bose–Einstein statistics, and the structure is frozen at every temperature. Anharmonicity, the long free paths of sound waves, any electrons' heat and a film's interfaces are left out.", "known_error": "It usually reads low, and it failed its check on films. For about 55 bulk oxide glasses at room temperature, it gave a median 0.8 of the measured value, and 0.65 to 1.1 for eight in ten. About a quarter of those were measured as diffusivities, which we multiplied by our own heat capacities. For 19 oxide and nitride films the median was 0.8 too, but that range was 0.5 to 1.6, and it predicted the changes between one laboratory's films no better than assuming none. In–Zn and In–Ga–Zn oxides read 0.45 to 0.75, and no oxide of Hf or Zr could be checked. Other temperatures are nearly unchecked, and the cold values can be much lower still, as Si₃N₄'s was at 100 K.", "at_300_k_w_per_m_k": 0.729, "along_x_y_and_z_at_300_k_w_per_m_k": [0.773, 0.704, 0.711], "by_temperature_w_per_m_k": {"100 K": 0.393, "150 K": 0.529, "200 K": 0.619, "250 K": 0.682, "300 K": 0.729, "400 K": 0.793, "500 K": 0.832, "600 K": 0.858}}, "dielectric_response": {"method": "Perturbation theory in r²SCAN+rVV10 by our DFT code, on a shifted 2×2×2 mesh, with the ions' part from the harmonic modes at Γ. One soft mode can dominate that part in a cell.", "known_error": "These weren't themselves checked against measurements. In 356 oxide cells both constants were a median 2% above those of a method in VASP, whose static constant erred by about 25% against measured oxides. That one was 1.6 to 1.8 times too high for five of nine films with much La or Zr, and only 0.4 to 0.6 of the four highest measured constants, those of Nb₂O₅, SrTa₂O₆, LaLuO₃ and a bismuth borate.", "electronic_dielectric_constant": 2.35, "static_dielectric_constant": 4.97, "mean_born_charges_e": {"Al": 2.67, "Ge": 3.21, "O": -1.63, "Si": 3.19}}, "run_times": ["r²SCAN+rVV10 relaxation, perturbation theory with a field and Allen–Feldman sums in our DFT code (104 atoms): 483 s on 16 vCPUs (AMD EPYC)."]}